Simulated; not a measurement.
{"formula": "Cu3Sn", "space_group": "Cmcm", "property": "relaxed structure and formation energy", "method": {"name": "r²SCAN", "program": "dft", "known_error": "On alloys and other crystals with few anions or none in our tests, it missed measured formation enthalpies by 0.05 eV per atom and volumes by 1.5% on average."}, "notes": ["A learned potential took the relaxation's first steps, and DFT finished it. No distortion of lower symmetry was looked for, except any that an order of spins or orbitals brings, so the crystal may be unstable against one.", "The values with spin–orbit coupling rest on a further run, with no atom moved. All the others leave it out.", "The hull is built from a list of measured and predicted phases of these elements, in the same method. Most of those were relaxed by a learned potential and then loosely by DFT, which in a few left the potential's cell as it was.", "In our tests the cohesive energies of 22 transition metals missed by 0.4 eV per atom on average, and a compound carries its elements' errors in proportion.", "The states at the Fermi level are averaged over about 0.1 eV.", "A label such as Cu1 counts that element's sites, in the structure's order.", "The formation energy is relative to fcc Cu and grey Sn.", "r²SCAN puts grey tin, the reference for Sn, about 0.1 eV per atom too far below white tin, the metal (against the real difference in Mehl et al., arXiv:2010.07168). So a metal's formation energy can be about 0.1 eV too high for each Sn atom, as our fit to measured intermetallics also finds, with a wide scatter. That changes its energy above the hull only where elemental Sn is a competing phase."], "values": {"formation_energy_eV_per_atom": 0.031, "energy_above_hull_meV_per_atom": 31, "cohesive_energy_eV_per_atom": 3.71, "band_gap_eV": 0.0, "states_at_fermi_level_per_eV_per_atom": 0.26, "unenhanced_sommerfeld_coefficient_mJ_per_K2_per_mol_of_atoms": 0.6, "density_g_per_cm3": 9.15, "volume_Å3_per_atom": 14.04, "magnetic_order": "none", "formation_energy_with_spin_orbit_eV_per_atom": 0.033, "band_gap_with_spin_orbit_eV": 0.0, "states_at_fermi_level_with_spin_orbit_per_eV_per_atom": 0.26, "dimensions_of_bonding": 3, "is_polar": false, "nearest_neighbours_Å": {"Cu–Cu": 2.55, "Cu–Sn": 2.7}, "neighbours": {"Cu1, Cu3, Cu4 and Cu5": "8 Cu (6 at 2.55 to 2.62 and 2 at 2.95 to 2.98 Å) and 4 Sn at 2.73 to 2.76 Å [anticuboctahedron]", "Cu2": "8 Cu (2 at 2.57, 4 at 2.62 and 2 at 3.00 Å) and 4 Sn at 2.76 Å [anticuboctahedron]", "Cu6, Cu7, Cu8, Cu9 and Cu10": "8 Cu at 2.55 to 3.00 Å and 4 Sn at 2.70 to 2.78 Å [anticuboctahedron]", "Sn1, Sn2, Sn3, Sn4 and Sn5": "12 Cu at 2.70 to 2.78 Å [anticuboctahedron]"}, "shortest_distances_of_other_pairs_Å": {"Sn–Sn": 3.78}, "lowest_mixture_of_other_formulas": [{"formula": "Cu", "share_of_atoms": 0.75}, {"formula": "Sn", "share_of_atoms": 0.25}], "energy_above_that_mixture_meV_per_atom": 31}, "measured": ["Measured at 293 K: a = 5.520 Å, b = 47.790 Å and c = 4.333 Å (Müller and Lidin, Acta Crystallographica B, 2014; COD 2310774). The relaxed volume is 1.8% smaller. In the measured cell, the relaxed fractional coordinates put every atom within 0.07 Å of its measured place.", "The measured bulk modulus is 113.8 GPa, by the pulse-echo method (quoted by Ding et al., Crystals, 2021).", "The measured isotropic shear modulus is 46.7 GPa, by the pulse-echo method (quoted by Ding et al., Crystals, 2021).", "The measured isotropic Young's modulus is 123.2 GPa, by the pulse-echo method (quoted by Ding et al., Crystals, 2021).", "The measured isotropic Poisson's ratio is 0.32, by the pulse-echo method (quoted by Ding et al., Crystals, 2021).", "The measured hardness is 3.36 GPa, a Vickers hardness, at room temperature (quoted by Siewert et al., NIST's database for solder properties, 2002).", "The measured heat capacity is 25.21 J/(K·mol of atoms), at room temperature (quoted by Siewert et al., NIST's database for solder properties, 2002).", "The measured linear thermal expansion is 19 × 10⁻⁶/K, at 293 K, by dilatometry, on a polycrystal (Fields et al., Metal Science of Joining, Proceedings of TMS Symposium, 1991).", "The measured resistivity is 8.93 μΩ cm, at room temperature (quoted by Siewert et al., NIST's database for solder properties, 2002).", "Measured on Cu3Sn (phase not stated): band gap 0 eV (a metal, no gap).", "Measured on Cu3Sn (phase not stated): density 8.9 g/cm³ (298 K).", "Measured on Cu3Sn (ε): formation enthalpy -31 kJ/mol (298 K).", "Measured on Cu3Sn (phase not stated): formation enthalpy -0.0781 eV/atom.", "Measured on SnCu3 (phase not stated): formation enthalpy -8 kcal/mol (298 K).", "Measured: volume 14.29 Å³/atom (293 K, diffraction)."], "structure": {"cell": {"a": 5.496, "b": 47.866, "c": 4.269}, "sites": [["Cu", "4c", 0, 0.0301, 0.25], ["Cu", "4c", 0, 0.1291, 0.25], ["Cu", "4c", 0, 0.2295, 0.25], ["Cu", "4c", 0, 0.3298, 0.25], ["Cu", "4c", 0, 0.4306, 0.25], ["Cu", "8g", 0.2366, 0.9843, 0.25], ["Cu", "8g", 0.2429, 0.5843, 0.25], ["Cu", "8g", 0.2451, 0.6845, 0.25], ["Cu", "8g", 0.2464, 0.7846, 0.25], ["Cu", "8g", 0.2486, 0.8845, 0.25], ["Sn", "4c", 0, 0.534, 0.25], ["Sn", "4c", 0, 0.6345, 0.25], ["Sn", "4c", 0, 0.7346, 0.25], ["Sn", "4c", 0, 0.8344, 0.25], ["Sn", "4c", 0, 0.9335, 0.25]], "relaxed_in": "r²SCAN", "before_relaxation": {"source": "a measured one from the Crystallography Open Database", "space_group": "Cmcm", "cell": {"a": 5.52, "b": 47.79, "c": 4.333}, "sites": [["Cu", "4c", 0, 0.0309, 0.25], ["Cu", "4c", 0, 0.1304, 0.25], ["Cu", "4c", 0, 0.2308, 0.25], ["Cu", "4c", 0, 0.3308, 0.25], ["Cu", "4c", 0, 0.4314, 0.25], ["Cu", "8g", 0.2385, 0.984, 0.25], ["Cu", "8g", 0.2466, 0.5841, 0.25], ["Cu", "8g", 0.2474, 0.6843, 0.25], ["Cu", "8g", 0.248, 0.784, 0.25], ["Cu", "8g", 0.2489, 0.8838, 0.25], ["Sn", "4c", 0, 0.5338, 0.25], ["Sn", "4c", 0, 0.6338, 0.25], ["Sn", "4c", 0, 0.7339, 0.25], ["Sn", "4c", 0, 0.8337, 0.25], ["Sn", "4c", 0, 0.9332, 0.25]]}}, "notes_on_the_results": {"notes": ["Another structure of this formula, one from the Materials Project in space group P6_3/mmc, lies 4 meV per atom below the crystal, which counts as a tie, and has nearly the same volume.", "The relaxed crystal is itself among the listed phases, one from the Materials Project, and the Materials Project or the COD lists a sample in its space group.", "No lower state came from starting with parallel spins."]}, "run_times": {"relaxation_and_ground_state": ["The learned potential PET-MAD, first guess at the structure, which DFT may not use (40 atoms): 15 s on 4 vCPUs (Intel Xeon).", "r²SCAN single point, 5 runs (40 atoms): from 34 s (56 k-points, light settings) to 2.6 min (30 k-points, spin-polarised) on 16 vCPUs, summing to 7.2 min.", "r²SCAN relaxation (40 atoms, 70 k-points, 6 steps): 5.0 min on 16 vCPUs (AMD EPYC).", "r²SCAN single point with band energies (40 atoms, 84 k-points, bands at 95 k-points): 2.0 min on 16 vCPUs (AMD EPYC).", "r²SCAN single point with density of states (40 atoms, 49 k-points, 392-point k-mesh for the density of states): 3.8 min on 16 vCPUs (Intel Xeon).", "r²SCAN+SOC single point with density of states (40 atoms, 49 k-points, 392-point k-mesh for the density of states): 2.2 h on 16 vCPUs (AMD EPYC).", "Together these used 39 vCPU-hours."]}}